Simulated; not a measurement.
{"formula": "Sr3Ni4Ge4", "space_group": "Immm", "property": "orbital make-up of the electronic states", "method": {"name": "r²SCAN, with Löwdin's projections of the states", "program": "our DFT code", "known_error": "In our tests on 61 crystals, our DFT code and VASP agreed within 0.05 eV on a centre and 1 point on a share nine times in ten, but another choice of orbitals often changes a share by 10 to 60% of itself, and typically moves a centre by 0.1 eV, or by 0.3 for an early metal's d and 0.7 for a metal's p."}, "notes": ["Our DFT code projects the states on free atoms' orbitals, made orthogonal by Löwdin's method, and our own script averages over energy, so counts and shares are approximate.", "A shell's centre is the mean energy of the middle 80% of its filled states, over all its element's atoms, and its marks are the means around their 10% and 90% points. Its count includes its share of the bonds, so a formally empty shell has one too.", "Energies are from the Fermi level, and states are counted down to −12 eV, or −17 for Ge 4s and Ge 4p. A shell may have gaps between its marks, so its centre is a mean and needn't be a level. Weight in a distant band can pull a mark far out, and the centre too.", "Densities of states are of both spins, and are converged to about 5%, except beside narrow peaks and in dips. Those at the Fermi level are averaged over about 0.1 eV, so beside a steep edge they take in its tail.", "The rest of the states lies in shells that aren't named, such as most elements' outer s, or in no orbital, as between the atoms. Most metals' empty p shells aren't projected on, so their neighbours' counts and shares take in part of that weight.", "The empty d shell of Sr is projected on for the shares, and not for the counts.", "The d shell of Sr is wide enough to take in part of the neighbours' states, so its weight at the Fermi level can be too high."], "values": {"filled_shells": {"Ni 3d": {"electrons_per_atom": 9.0, "centre_eV": -1.71, "lower_mark_eV": -2.9, "upper_mark_eV": -0.8}, "Ge 4s": {"electrons_per_atom": 1.6, "centre_eV": -8.7, "lower_mark_eV": -9.9, "upper_mark_eV": -4.8}, "Ge 4p": {"electrons_per_atom": 3.4, "centre_eV": -2.68, "lower_mark_eV": -4.7, "upper_mark_eV": -0.5}}, "states_at_the_fermi_level_per_eV_per_atom": 0.55, "mean_states_per_eV_per_atom_in_ranges_from_the_fermi_level": {"−1.5 to 0 eV": 1.21, "−0.3 to 0 eV": 0.66, "0 to 0.3 eV": 0.57, "0 to 1.5 eV": 0.45}, "shares_at_the_fermi_level_percent": {"Ni 3d": 41, "Ge 4p": 34, "Sr 4d": 17, "Ge 4s": 2, "the rest": 7}, "states_at_the_fermi_level_per_eV_per_atom_of_its_element": {"Sr 4d": 0.34, "Ni 3d": 0.63, "Ge 4s": 0.028, "Ge 4p": 0.51}}, "structure": {"cell": {"a": 4.161, "b": 4.38, "c": 23.873}, "sites": [["Sr", "2a", 0, 0, 0], ["Sr", "4j", 0.5, 0, 0.149], ["Ni", "4i", 0, 0, 0.2481], ["Ni", "4j", 0.5, 0, 0.3981], ["Ge", "4i", 0, 0, 0.4473], ["Ge", "4j", 0.5, 0, 0.2968]], "relaxed_in": "r²SCAN", "starting_structure": "a calculated one from the Open Quantum Materials Database"}, "ground_state": {"method": "r²SCAN", "program": "our DFT code", "energy_above_hull_meV_per_atom": 58, "magnetic_order": "none"}, "notes_on_the_results": {"notes": ["Within 1.5 eV of the Fermi level the density of states, per eV and atom and averaged over about 0.1 eV, is highest (3.26) at −1.40 eV. It stays above half of that from −1.88 to −1.23 eV, which reaches beyond those 1.5 eV. Within 1.5 eV of the Fermi level it is lowest (0.34) at the upper end of that range."]}, "run_times": {"this_property": ["Our DFT code, r²SCAN single point with density of states, 2 runs (11 atoms, 9×9×9 k-mesh, 16×16×16 k-mesh for the density of states): 70 to 89 s each on 16 vCPUs.", "Of these, the runs added for the analysis of the shells (methods run: r²SCAN) used 24 vCPU-minutes.", "Of these, the runs added for the analysis of the Fermi level (methods run: r²SCAN) used 19 vCPU-minutes.", "A calculation may also rest on runs that weren't added for it."]}}